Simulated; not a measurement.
{"formula": "Fe6NiGe", "space_group": "C2/m", "property": "magnetic moments under pressure", "method": {"name": "r²SCAN, from cells of slightly less and more volume with the shape and atoms relaxed, at 0 K", "program": "dft", "known_error": "In our tests of r²SCAN on three strongly magnetic metals, the net moment's fall with pressure was within 12% of the measured one in two of them, but three times too small in YFe₂, and in 29 crystals whose d ln m/d ln V was 1 or more, another meta-GGA found no magnetic order in half, and typically differed by a factor of two in the rest."}, "notes": ["The remaining notes are on the crystal's structure and ground state.", "r²SCAN puts the magnetic metals Cr, Fe and Co too low in energy beside many of their compounds, so one that has been made can seem unstable, most of all where that element is among its competing phases.", "r²SCAN can give a metal moments that are too large, or that the real one lacks, and can choose the wrong order."], "caution": "The crystal's structure or ground state is in some doubt; see the notes after the results.", "structure": {"cell": {"a": 7.172, "b": 3.968, "c": 7.224, "beta": 112.27}, "sites": [["Fe", "4i", 0.1237, 0, 0.3685], ["Fe", "4i", 0.2468, 0, 0.7457], ["Fe", "4i", 0.3745, 0, 0.1194], ["Ni", "2a", 0, 0, 0], ["Ge", "2d", 0, 0.5, 0.5]], "relaxed_in": "r²SCAN", "starting_structure": "a calculated one from the Alexandria database"}, "values": {"log_moment_slope_with_log_volume": 0.69, "hydrostatic_bulk_modulus_GPa": 159}, "ground_state": {"method": "r²SCAN", "program": "dft", "energy_above_hull_meV_per_atom": 68, "magnetic_order": "ferromagnetic"}, "notes_on_the_results": {"notes": ["With 2% less and more volume (steps of 0.02 in ln V), and the shape and atoms relaxed, in the same magnetic order, the pressure changes by +3.32 and −3.04 GPa, which is a bulk modulus of 159 GPa. Each 1% of volume changes a by 0.34%, b by 0.35% and c by 0.30%, and the angles too.", "The integral of the spin density's size, which is 2.35 μB per atom, changes by −1.41% when squeezed and by +1.35% when stretched, so d ln m/d ln V is 0.69. The net moment changes by −0.246 and +0.233 μB per formula unit.", "The remaining notes are on the crystal's structure and ground state.", "Started from a learned potential's guess instead, DFT relaxes the crystal into another form, with space group C2/m and 11.87 Å³ per atom, which is 19 meV per atom lower, and which the energy above the hull doesn't count."]}, "run_times": {"this_property": ["r²SCAN relaxation in a fixed cell, 9 runs (8 atoms, 980 k-points, spin-polarised): from 18 s to 66 s (both of those: 3 steps) on 16 vCPUs, summing to 6.9 min."]}}